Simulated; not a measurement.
{"formula": "Ag3NbS4", "space_group": "P-43m", "property": "Seebeck coefficient against doping and temperature", "of": {"carriers": "electrons"}, "method": {"name": "Boltzmann equation at a constant relaxation time, on r²SCAN's bands with spin–orbit coupling and without rVV10", "program": "The DFT code and BoltzTraP2 26.3.1", "known_error": "In our only tests with gaps over 1 eV in r²SCAN, on three oxides and TiCoSb, whose gaps reach 2.2 eV, it fell short of all 14 measured coefficients, typically by a third."}, "notes": ["BoltzTraP2 interpolated the bands from 70 k-points that symmetry leaves distinct, and misses further points near the edges by about 1 meV.", "Each mass is that of one parabolic band with as many electrons and the same conductivity or Seebeck coefficient.", "While one sign of carrier conducts, the coefficient depends on how the relaxation time changes with energy, and not on its length. The second set of values has scattering in proportion to the density of states, which in doped crystals missed measurements by more, nearly always falling short, and sometimes had the wrong sign.", "The highest power factor is sought among the dopings of 10¹⁷ to 10²¹ per cm³ that give the coefficient the carriers' own sign, and leave the Fermi level within 0.5 eV of the gap.", "Doping only moves the Fermi level in the static crystal's bands, which is crude at 10²¹ per cm³. Phonon drag and polarons are left out, and whether the crystal can be so doped or so heated isn't calculated.", "The remaining notes are on the crystal's structure and ground state.", "r²SCAN+rVV10 puts Cu's and Ag's filled d levels too high, so such a compound's gap is typically 0.6 to 1.1 eV too narrow, and can close."], "caution": "Some of these results are doubtful; see the notes after them.", "values": {"net_doping_per_cm3": [1e+18, 1e+19, 1e+20, 1e+21], "seebeck_coefficient_microvolt_per_K": {"300 K": [-636, -438, -245, -86], "600 K": [-719, -521, -324, -136], "900 K": [-762, -563, -365, -170]}, "seebeck_coefficient_with_scattering_by_density_of_states_microvolt_per_K": {"300 K": [-580, -382, -193, -44], "600 K": [-667, -469, -272, -88], "900 K": [-722, -524, -326, -136]}, "conductivity_over_relaxation_time_1e18_per_ohm_m_s": {"300 K": [0.018, 0.18, 1.8, 15], "600 K": [0.014, 0.14, 1.4, 11], "900 K": [0.0094, 0.093, 0.92, 7.8]}, "undoped_seebeck_coefficient_microvolt_per_K": {"900 K": 536}, "undoped_seebeck_coefficient_with_scattering_by_density_of_states_microvolt_per_K": {"900 K": 764}, "undoped_conductivity_over_relaxation_time_1e18_per_ohm_m_s": {"900 K": 0.00016}, "undoped_carriers_of_each_sign_per_cm3": {"900 K": 4600000000000000.0}, "fermi_level_above_the_conduction_band_bottom_eV": {"300 K": [-0.13, -0.07, 0.0, 0.1], "600 K": [-0.32, -0.2, -0.08, 0.07], "900 K": [-0.54, -0.36, -0.18, 0.01]}, "conductivity_mass_in_electron_masses": {"300 K": [1.6, 1.6, 1.6, 1.8], "600 K": [2.0, 2.0, 2.1, 2.5], "900 K": [3.0, 3.0, 3.1, 3.6]}, "seebeck_mass_in_electron_masses": {"300 K": [3.0, 3.0, 3.0, 3.0], "600 K": [2.9, 2.9, 2.9, 2.7], "900 K": [2.7, 2.7, 2.6, 2.5]}, "highest_power_factor_over_relaxation_time_1e10_W_per_m_K2_s": {"300 K": 13, "600 K": 23, "900 K": 23}, "doping_at_that_power_factor_per_cm3": {"300 K": 4e+20, "600 K": 6e+20, "900 K": 8e+20}, "seebeck_coefficient_at_that_power_factor_microvolt_per_K": {"300 K": -142, "600 K": -181, "900 K": -193}, "gap_of_these_bands_eV": 1.81}, "structure": {"cell": {"a": 5.988}, "sites": [["Ag", "3c", 0, 0.5, 0.5], ["Nb", "1b", 0.5, 0.5, 0.5], ["S", "4e", 0.2741, 0.2741, 0.2741]], "relaxed_in": "r²SCAN+rVV10", "starting_structure": "a calculated one, made by putting other elements into a structure from the Materials Project or the Crystallography Open Database and relaxing it with the learned potential PET-OMat"}, "ground_state": {"method": "r²SCAN+rVV10", "program": "dft", "energy_above_hull_meV_per_atom": 41, "magnetic_order": "none"}, "notes_on_the_results": {"notes": ["The bands have a gap of 1.81 eV, against a gap of 1.86 eV without spin–orbit coupling.", "Within 0.3 eV of their bottom, the conduction bands have minima at X (3 valleys) and at a point near k = (0.32, 0.32, 0.32) (one valley, in one spin–orbit branch, 0.29 eV higher). Here k is in the reciprocal axes of the conventional cell. Valleys with a barrier of under 15 meV between them count as one. Where the coupling parts the spins, a valley that is named for a point may lie beside it.", "The undoped values hang on the gap, and the coefficient above all on the assumption that electrons and holes have the same relaxation time. At 900 K they hold only for a perfect crystal, since a real one's defects can outnumber so few carriers. At 900 K the coefficient can be tens of μV/K off, since the sums count no state over 18 kT from the Fermi level. At 300 and 600 K the gap is too wide for the sums to give them."]}, "run_times": {"this_property": ["r²SCAN single point, 2 runs (8 atoms): 8 s (54 k-points) and 12 s (256 k-points) on 4 vCPUs (AMD EPYC).", "r²SCAN single point with band energies, 2 runs (8 atoms, 54 k-points): 11 s (bands at 19 k-points) and 13 s (bands at 13 k-points) on 4 vCPUs (AMD EPYC).", "r²SCAN+SOC single point with band energies, 2 runs (8 atoms, 54 k-points): 10 s (bands at 19 k-points) and 32 s (bands at 91 k-points) on 16 vCPUs (Intel Xeon).", "BoltzTraP2, band interpolation and Boltzmann transport (8 atoms, 18 bands, 70 irreducible k-points): 7 s on 4 vCPUs (AMD EPYC).", "BoltzTraP2, band interpolation and search for valleys (8 atoms, 18 bands, 70 irreducible k-points): 3 s on 4 vCPUs (AMD EPYC).", "Together these used 15 vCPU-minutes."]}}